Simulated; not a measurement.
{"formula": "Nb3O", "space_group": "R-3c", "property": "orbital make-up of the electronic states", "method": {"name": "r²SCAN, with Löwdin's projections of the states", "program": "our DFT code", "known_error": "In our tests on 61 crystals, our DFT code and VASP agreed within 0.05 eV on a centre and 1 point on a share nine times in ten, but another choice of orbitals often changes a share by 10 to 60% of itself, and typically moves a centre by 0.1 eV, or by 0.3 for an early metal's d and 0.7 for a metal's p."}, "notes": ["Our DFT code projects the states on free atoms' orbitals, made orthogonal by Löwdin's method, and our own script averages over energy, so counts and shares are approximate.", "A shell's centre is the mean energy of the middle 80% of its filled states, over all its element's atoms, and its marks are the means around their 10% and 90% points. Its count includes its share of the bonds, so a formally empty shell has one too.", "What a shell has below the lowest energy that is counted, as in the 2s bands of N, O and F, is left out, so its count can be short.", "Energies are from the Fermi level, and states are counted down to −12 eV. A shell may have gaps between its marks, so its centre is a mean and needn't be a level. Weight in a distant band can pull a mark far out, and the centre too.", "Densities of states are of both spins, and are converged to about 5%, except beside narrow peaks and in dips. Those at the Fermi level are averaged over about 0.1 eV, so beside a steep edge they take in its tail.", "The rest of the states lies in shells that aren't named, such as most elements' outer s, or in no orbital, as between the atoms. Most metals' empty p shells aren't projected on, so their neighbours' counts and shares take in part of that weight."], "structure": {"cell": {"a": 5.242, "c": 15.012}, "sites": [["Nb", "18e", 0.3253, 0, 0.25], ["O", "6b", 0, 0, 0]], "relaxed_in": "r²SCAN", "starting_structure": "a calculated one from the Alexandria database"}, "values": {"filled_shells": {"Nb 4d": {"electrons_per_atom": 4.0, "centre_eV": -2.25, "lower_mark_eV": -6.0, "upper_mark_eV": -0.5}, "O 2p": {"electrons_per_atom": 4.8, "centre_eV": -8.36, "lower_mark_eV": -9.0, "upper_mark_eV": -6.6}}, "states_at_the_fermi_level_per_eV_per_atom": 0.62, "mean_states_per_eV_per_atom_in_ranges_from_the_fermi_level": {"−1.5 to 0 eV": 0.64, "−0.3 to 0 eV": 0.57, "0 to 0.3 eV": 0.77, "0 to 1.5 eV": 0.8}, "shares_at_the_fermi_level_percent": {"Nb 4d": 89, "O 2p": 2, "the rest": 9}, "states_at_the_fermi_level_per_eV_per_atom_of_its_element": {"Nb 4d": 0.74, "O 2p": 0.041}}, "ground_state": {"method": "r²SCAN", "program": "our DFT code", "energy_above_hull_meV_per_atom": 142, "magnetic_order": "none"}, "notes_on_the_results": {"notes": ["Within 1.5 eV of the Fermi level the density of states, per eV and atom and averaged over about 0.1 eV, is highest (1.15) at +1.05 eV. Within 1.5 eV of the Fermi level it is lowest (0.34) at −1.15 eV."]}, "run_times": {"this_property": ["Our DFT code, r²SCAN single point with density of states (8 atoms, 8×8×8 k-mesh, 15×15×15 k-mesh for the density of states): 14 s on 16 vCPUs (AMD EPYC)."]}}